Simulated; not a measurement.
{"material": "amorphous Fe₅₆P₂₄B₂₀", "family": "amorphous magnets", "design": {"base": "Fe", "second": "B", "second_percent": 20, "third": "P", "third_percent": 24, "fourth": null, "fourth_percent": 0}, "nominal_atomic_percent": {"B": 20.0, "Fe": 56.0, "P": 24.0}, "method": "One cell of this glass, which learned potentials quenched from the melt and DFT then relaxed. One cell's values scatter about the glass's. So fast a quench leaves more disorder than a real glass has, and the composition may really crystallise or unmix. VASP then calculated the cells in r²SCAN at one k-point, with collinear spin from a ferromagnetic start. A cell counts as relaxed if no force is over 0.15 eV/Å. A learned potential proposes how the ions follow a strain, and directions in which it slides are pinned. That can leave one cell's modulus a fifth too high. The moduli are Voigt's averages, an upper bound. Neighbours are counted within the mean of their solid-angle shells (but within 0.4 Å of the sum of their covalent radii for a pair of B or P with B, Si, P or Ge), and their means are over the atoms. The mean bond length averages each kind of bond's median. The formation energy is from the elements' crystals and molecules, whose runs had their own cutoff and k-meshes, with no correction.", "check_against_measurements": {"summary": "Against 43 measurements on amorphous films, ribbons and bulk glasses of Fe, Co and Ni, this method's saturation magnetisation was 0.03 T high on average, and its root-mean-square error in a change was 0.20 T. Over amorphous metals of all sorts, those errors were 3% high and 9% for 31 densities, and 9% low and 17% for 58 Young's moduli. Nothing else was compared for such magnets. Most of those magnetisations were measured at room temperature, while the calculation is at 0 K, so an alloy that has a moment here may have a low Curie temperature, or be no ferromagnet at all. Iron alloys with Cr or Mo came out 0.25 T too high on average, and up to 0.43.", "properties": {"saturation magnetisation μ₀Mₛ": {"bar": "missed, with an error in a change of 0.20 T, against a bar of 0.15 and 0.52 for predicting no change", "least_change_taken_as_resolved": "0.21 T"}, "density": {"bar": "missed, with an error in a change of 9%, against a bar of 5.5% and 80% for predicting no change", "least_change_taken_as_resolved": "10%"}, "Young's modulus": {"bar": "missed, with an error in a change of 17% (20% among films), against a bar of 11% and 81% for predicting no change", "least_change_taken_as_resolved": "22%"}}}, "caution": "Some of these results are doubtful; see the notes after them.", "atoms_in_the_cell": {"B": 20, "Fe": 56, "P": 24}, "density_g_per_cm3": 6.352, "mean_coordination": 10.5, "mean_bond_length_angstrom": 2.398, "formation_energy_ev_per_atom": -0.073, "failures": ["It gave no elastic constants. The learned potential, which proposes the ions' moves, kept sliding into other minima.", "The run was lost."], "structure_from_the_learned_potential": {"cubic_cell_side_angstrom": 10.304, "positions_angstrom": {"B": [[9.58, 1.543, 8.064], [3.41, 0.438, 8.961], [9.038, 0.58, 9.646], [6.095, 6.168, 6.593], [2.504, 7.419, 1.657], [1.808, 10.178, 9.685], [1.333, 5.949, 1.099], [8.116, 2.992, 7.814], [1.801, 3.444, 9.487], [3.622, 3.711, 2.902], [2.46, 2.449, 3.406], [4.005, 10.086, 2.448], [4.192, 3.405, 1.292], [2.635, 0.926, 2.399], [1.778, 0.57, 8.055], [6.985, 0.943, 9.862], [6.833, 2.452, 8.844], [2.161, 4.872, 0.081], [1.738, 0.329, 1.028], [6.41, 7.703, 3.851]], "Fe": [[8.596, 2.566, 9.753], [4.033, 0.504, 6.913], [0.168, 4.382, 10.186], [3.621, 5.474, 1.612], [8.874, 2.632, 6.008], [2.926, 0.667, 4.584], [6.465, 7.232, 8.397], [10.3, 9.648, 0.611], [2.617, 2.416, 8.036], [5.766, 4.02, 2.691], [9.472, 9.605, 3.17], [10.061, 6.831, 10.23], [4.533, 8.018, 2.315], [7.366, 1.069, 4.639], [8.57, 7.168, 3.602], [0.731, 1.374, 6.444], [9.545, 5.188, 1.978], [8.321, 0.936, 1.35], [0.527, 7.337, 2.285], [5.002, 1.715, 8.826], [5.32, 9.617, 8.923], [7.377, 7.615, 5.902], [4.257, 6.011, 7.621], [6.184, 9.823, 6.249], [3.847, 4.137, 9.659], [4.86, 7.307, 5.158], [5.987, 2.644, 0.508], [2.581, 4.421, 4.456], [5.026, 4.564, 5.684], [9.24, 4.899, 4.582], [7.912, 5.062, 6.863], [1.089, 7.685, 6.314], [3.383, 9.171, 0.426], [2.509, 6.995, 3.917], [10.277, 3.407, 8.068], [6.27, 2.481, 6.666], [3.189, 1.722, 0.323], [7.396, 6.509, 0.43], [7.032, 8.75, 2.188], [7.796, 9.213, 9.95], [7.717, 0.758, 7.975], [0.664, 1.66, 9.9], [5.652, 0.168, 1.055], [1.583, 3.832, 2.016], [1.763, 5.282, 8.053], [0.589, 2.969, 4.326], [6.711, 5.749, 4.478], [2.673, 6.831, 9.916], [6.497, 4.513, 8.806], [2.028, 9.261, 2.642], [9.2, 7.226, 7.843], [0.597, 1.326, 2.444], [10.249, 9.78, 8.338], [8.456, 2.885, 3.252], [2.691, 8.96, 8.176], [4.41, 1.818, 2.681]], "P": [[8.925, 8.017, 1.386], [5.104, 1.282, 5.031], [5.764, 8.142, 0.323], [0.584, 8.325, 4.25], [7.874, 8.916, 7.668], [2.516, 2.594, 5.745], [3.686, 8.911, 4.213], [9.423, 6.728, 5.723], [9.741, 2.958, 1.397], [6.606, 1.776, 2.614], [8.673, 5.403, 9.138], [4.422, 5.588, 3.721], [7.6, 9.217, 4.357], [0.317, 4.211, 6.125], [4.629, 8.262, 7.233], [7.17, 3.66, 4.965], [0.821, 5.398, 3.47], [4.452, 3.615, 7.588], [2.69, 6.085, 6.011], [5.622, 5.018, 0.604], [1.832, 9.774, 6.245], [7.491, 5.38, 2.435], [0.972, 7.629, 8.582], [9.724, 1.08, 4.535]]}}, "structure_relaxed_by_dft": {"cubic_cell_side_angstrom": 10.223, "positions_angstrom": {"B": [[9.765, 1.421, 8.029], [3.36, 0.451, 8.872], [8.983, 0.613, 9.558], [5.967, 6.201, 6.427], [2.402, 7.33, 1.583], [1.77, 10.107, 9.606], [1.294, 5.972, 0.987], [8.011, 3.152, 7.791], [1.823, 3.438, 9.459], [3.673, 3.697, 2.984], [2.505, 2.451, 3.49], [3.996, 9.982, 2.571], [4.204, 3.383, 1.34], [2.671, 0.946, 2.348], [1.608, 0.621, 8.022], [7.026, 0.925, 9.737], [6.825, 2.375, 8.746], [2.18, 4.972, 10.2], [1.803, 0.367, 0.991], [6.235, 7.769, 3.957]], "Fe": [[8.529, 2.639, 9.762], [3.883, 0.64, 6.775], [0.197, 4.407, 10.133], [3.573, 5.519, 1.546], [8.916, 2.632, 6.032], [2.825, 0.672, 4.552], [6.402, 7.001, 8.356], [0.03, 9.627, 0.657], [2.576, 2.368, 8.016], [5.693, 4.043, 2.652], [9.367, 9.525, 3.173], [9.857, 6.839, 10.082], [4.427, 7.876, 2.296], [7.452, 1.136, 4.662], [8.508, 7.117, 3.566], [0.784, 1.365, 6.332], [9.644, 5.1, 2.022], [8.3, 0.899, 1.37], [0.454, 7.301, 2.219], [5.022, 1.603, 8.75], [5.248, 9.411, 8.702], [7.25, 7.625, 5.855], [4.339, 5.68, 7.5], [6.055, 9.873, 6.136], [3.861, 4.072, 9.614], [4.684, 7.252, 5.196], [6.011, 2.548, 0.546], [2.509, 4.382, 4.479], [4.98, 4.325, 5.544], [9.117, 4.909, 4.619], [7.695, 5.094, 6.807], [1.019, 7.634, 6.306], [3.398, 9.197, 0.462], [2.367, 6.942, 3.962], [0.029, 3.385, 7.972], [6.263, 2.446, 6.591], [3.254, 1.767, 0.287], [7.39, 6.514, 0.364], [6.874, 8.648, 2.198], [7.735, 9.125, 9.841], [7.821, 0.855, 7.839], [0.687, 1.692, 9.886], [5.615, 0.137, 0.975], [1.955, 3.514, 1.633], [1.807, 5.251, 8.078], [0.469, 2.951, 4.086], [6.504, 5.746, 4.423], [3.174, 6.854, 9.634], [6.459, 4.376, 8.866], [1.964, 9.149, 2.556], [8.89, 7.224, 7.933], [0.633, 1.21, 2.475], [10.183, 9.579, 8.392], [8.192, 3.06, 2.981], [2.619, 8.968, 8.089], [4.398, 1.801, 2.745]], "P": [[8.823, 8.126, 1.38], [5.09, 1.396, 4.895], [5.643, 8.051, 0.326], [0.473, 8.206, 4.253], [7.552, 8.95, 7.581], [2.478, 2.592, 5.718], [3.612, 8.857, 4.213], [9.242, 6.712, 5.756], [9.805, 2.87, 1.437], [6.541, 1.651, 2.623], [8.618, 5.12, 9.006], [4.261, 5.576, 3.689], [7.519, 9.186, 4.332], [0.474, 4.234, 5.969], [4.345, 7.909, 7.304], [7.217, 3.653, 4.918], [0.788, 5.385, 3.612], [4.434, 3.433, 7.558], [2.666, 6.055, 6.005], [5.607, 4.967, 0.601], [1.756, 9.686, 6.19], [7.523, 5.269, 2.456], [1.047, 7.502, 8.515], [9.734, 0.992, 4.567]]}}, "notes_on_the_results": {"known_limit": "This method's moduli of metallic glasses are probably too high for r²SCAN, because DFT's stresses are taken along the ions' moves that a learned potential proposes. "}, "run_times": ["melt and quench on the learned potential PET-OMat-S 1.0 (with VASP's single points, to correct its pressure), 4 runs (100 atoms): 1,952 to 2,863 s each on 16 vCPUs (AMD EPYC, Intel Xeon).", "r²SCAN relaxation in VASP, 4 runs (100 atoms): 3,142 to 6,165 s each on 16 vCPUs (AMD EPYC, Intel Xeon).", "r²SCAN elastic constants in VASP, 3 runs (100 atoms): 2,915 to 4,669 s each on 16 vCPUs (AMD EPYC, Intel Xeon).", "r²SCAN elastic constants in VASP, with no result: 1,939 s on 16 vCPUs (AMD EPYC)."]}